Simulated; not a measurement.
{"formula": "Au2Te3Se", "space_group": "P-1", "property": "Bader charges", "method": {"name": "r²SCAN+rVV10, with Bader's analysis of the density", "program": "our DFT code", "known_error": "In our tests on over 100 crystals, our DFT code's and VASP's mean charges of an element differed by 0.01 e in the median, and by about 0.3 e at most, in perchlorates, where our DFT code's match a calculation with all the electrons."}, "notes": ["Sites are numbered by element in the order of the structure's list, and are given only where an element's atoms differ by 0.05 e or more.", "A Bader charge is not an oxidation state: in a salt it's usually smaller, and in an alloy it also counts how the atoms share the space.", "Our own script averages the atoms' charges, and gives any maximum of the density on a bond between two like atoms of a non-metal or metalloid to those atoms.", "Electrons between the atoms, as in an electride, count as an atom's unless the density has a maximum there.", "The values leave out spin–orbit coupling."], "values": {"mean_charges_e": {"Au": -0.2, "Te": 0.22, "Se": -0.27}, "charges_of_unlike_sites_e": {"Te1": 0.17, "Te2": 0.29, "Te3": 0.2}, "mean_basin_volumes_Å3": {"Au": 22.6, "Te": 27.6, "Se": 24.4}}, "structure": {"cell": {"a": 6.602, "b": 6.637, "c": 8.369, "alpha": 68.47, "beta": 71.12, "gamma": 65.65}, "sites": [["Au", "2i", 0.2437, 0.2545, 0.3756], ["Au", "2i", 0.2546, 0.2509, 0.8706], ["Te", "2i", 0.06, 0.7242, 0.2925], ["Te", "2i", 0.3969, 0.7837, 0.4818], ["Te", "2i", 0.4458, 0.7853, 0.95], ["Se", "2i", 0.0982, 0.6966, 0.7776]], "relaxed_in": "r²SCAN+rVV10", "starting_structure": "a calculated one from the Alexandria database"}, "ground_state": {"method": "r²SCAN+rVV10", "program": "our DFT code", "energy_above_hull_meV_per_atom": 53, "magnetic_order": "none"}, "run_times": {"this_property": ["Our DFT code, r²SCAN+rVV10 single point with Bader charges (12 atoms, 320 k-points): 56 s on 16 vCPUs (Intel Xeon)."]}}